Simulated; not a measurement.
{"formula": "VWRhIr", "space_group": "I-4m2", "property": "optical response and colour of a metal", "method": {"name": "r²SCAN", "program": "dft", "known_error": "In our tests on 21 metals, its reflectance near 633 nm missed the measured one by 4 percentage points in the median, but by 19 to 28 in copper, TiN and AuAl₂, and in an earlier test by 38 in VN."}, "notes": ["The spectrum is that of independent particles, without local fields or spin–orbit coupling. The free electrons' damping isn't calculated, but taken as 0.1 eV. The transitions between bands are smeared by 0.1 eV, and their lifetimes, which would smooth peaks and dips, are left out.", "A reflectance is a flat surface's at normal incidence, and the colour is that of its mirror reflection in daylight. They and ε are means over polarisations. The film is free-standing and has that mean ε, and the sunlight is AM1.5G. The sphere is far smaller than the wavelength, and a value for a range is a mean over photon energy.", "The lowest plasmon is taken as the first energy at which ε₁ rises through zero with an ε₂ under 2, or under 5 if that zero is sharp."], "structure": {"cell": {"a": 3.864, "c": 7.582}, "sites": [["V", "2a", 0, 0, 0], ["W", "2b", 0, 0, 0.5], ["Rh", "2c", 0, 0.5, 0.25], ["Ir", "2d", 0, 0.5, 0.75]], "relaxed_in": "r²SCAN", "starting_structure": "a calculated one from the Alexandria database"}, "values": {"unscreened_plasma_energy_of_free_electrons_eV": 6.85, "least_unscreened_plasma_energy_over_polarisations_eV": 5.91, "polarisation_of_plasmon_and_onset": "across c", "lowest_plasmon_eV": null, "interband_onset_eV": null, "reflectance_percent": {"450 nm": 60, "550 nm": 63, "633 nm": 61, "650 nm": 61}, "permittivity_at_633_nm": {"ε1": 10, "ε2": 41}, "interband_ε2": {"0.5 eV": 47, "0.75 eV": 15, "1 eV": 16, "1.25 eV": 24, "1.5 eV": 28, "2 eV": 41, "3 eV": 28, "5 eV": 12}, "colour_CIELAB": {"L*": 84, "a*": -2, "b*": 3, "C*": 4}, "sunlight_absorbed_by_an_opaque_piece_percent": 36, "daylight_through_a_10_nm_film_percent": 10, "width_of_hyperbolic_range_eV": 0.0, "absorption_of_a_small_sphere_in_water_um2_per_um3": {"400 to 700 nm": 8.0, "700 to 1350 nm": 4.5}, "mean_interband_ε2_from_800_to_2500_nm": 22}, "ground_state": {"method": "r²SCAN", "program": "dft", "energy_above_hull_meV_per_atom": 39, "magnetic_order": "none"}, "notes_on_the_results": {"notes": ["The free electrons' plasma energy is 6.85 eV (7.3 across c and 5.9 along c). The plasmon is given for light polarised across c, where the crystal conducts best. That polarisation's ε₁ first rises through zero at 1.13 eV, but with an ε₂ of 25 that is too damped to count as a plasmon. That polarisation has no plasmon up to 24 eV.", "Up to 8 eV, the mean ε₂ of the transitions between bands has a local peak of 41 at 2.0 eV. For light polarised across c, the ε₂ of the transitions between bands is already over 1 at 0.3 eV, the lowest energy that is looked at, so no onset is given.", "At 633 nm, depending on the polarisation, it reflects 64% across c and 57% along c, a contrast of 6 points by the unrounded values.", "Between 0.5 and 5 eV, a small sphere of it in water absorbs with its most prominent peak at 1.10 eV, where its cross-section for each volume is 5.1 μm² per μm³ and ε is −7.9 + 21i for the polarisation that absorbs most. By 5 eV that cross-section has risen further, to 38. The sphere's plasmon needs ε₁ near −3.5 and a small ε₂.", "From 3.24 eV to 4.17 eV, ε₁ is negative for one polarisation and positive for another, and that is the widest of several such stretches. But to count as hyperbolic it has to be larger in size than ε₂ in both, and no such range is 0.05 eV wide. Within that stretch it comes nearest at 3.96 eV, where ε is −7.8 + 16i across c and 5.2 + 22i along c."]}, "run_times": {"this_property": ["r²SCAN single point with independent-particle optics (4 atoms, 1,024 k-points, 71 bands, k·p interpolation between the k-points): 55 s on 4 vCPUs (AMD EPYC)."]}}